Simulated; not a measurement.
{"series": "Al(N(CH3)2)3F* → Al(N(CH3)2)2F* + N(CH3)2*, on the clean faces of conductors", "what_changes": "the face", "about": "These values are gathered from the members' own records, and the series may have further members that aren't given here. A pair of members is compared in the methods that have both. The methods disagree on it if two put it in opposite orders, each by more than any stated margin, and it's otherwise too close to tell if one is within that margin. Signs are counted likewise. A percentage is null where the mean size is within the margin. Agreement between methods doesn't show that they're right.", "quantities": [{"quantity": "the reaction's energy, in eV", "methods_and_checks": ["Plane-wave PAW DFT. rev-vdW-DF2 made the structures and vibrations, from starts that learned potentials proposed, and r²SCAN+rVV10, optB88-vdW and RPBE are single points on those structures. optB88-vdW is close kin to rev-vdW-DF2, so their agreement shows little, and RPBE has no dispersion, so it binds large fragments too weakly. A star marks what is adsorbed. Each fragment is alone in its cell on a clean face, where a film that grows is crowded and rough. Energies are electronic, with no zero-point energy unless they say so. Against 9 binding energies of H, O and small molecules on Ru, Rh and Ir, derived from measurements, the mean absolute error was 0.33 eV (29% of the mean size) in rev-vdW-DF2, 0.49 (43%) in r²SCAN+rVV10, 0.33 (29%) in optB88-vdW and 0.29 (25%) in RPBE. In rev-vdW-DF2, all of them were too strong. RPBE's error is mostly that of NH₃ and two alkanes, which it binds too weakly or not at all. In rev-vdW-DF2, 7 differences between them of over 0.2 eV (0.61 on average) were 25% off, and 100% had the right sign. So rev-vdW-DF2 missed our pass mark (0.2 eV and 25%, with differences under 50% off and 85% right in sign). Trends between faces are barely tested. No measured case had a halogen, a precursor or a large ligand, or was on Mo or a compound. In all 26 whole reactions that were checked against tabulated enthalpies (of metal halides, carbonyls and RuO₄), all four methods put the way from the gaseous precursor to the film too far uphill, by a mean 1.6 to 1.9 eV a molecule (47% to 57% of the mean size). Their spread doesn't show this error, and how it's shared among the steps is unknown."], "members": [{"member": "Al₃Ta(110)", "rev-vdW-DF2": -0.95, "r²SCAN+rVV10": -1.02, "optB88-vdW": -0.86, "RPBE": -1.2}, {"member": "Al₃Ti(110)", "rev-vdW-DF2": -0.89, "r²SCAN+rVV10": -0.99, "optB88-vdW": -0.78, "RPBE": -1.09}, {"member": "D0₂₃-ZrAl₃(110)", "rev-vdW-DF2": -1.27, "r²SCAN+rVV10": -1.33, "optB88-vdW": -1.15, "RPBE": -1.48}, {"member": "IrAl(110)", "rev-vdW-DF2": -0.55, "r²SCAN+rVV10": -0.51, "optB88-vdW": -0.52, "RPBE": -0.87}, {"member": "RhAl(110)", "rev-vdW-DF2": -0.47, "r²SCAN+rVV10": -0.37, "optB88-vdW": -0.46, "RPBE": -0.83}, {"member": "RuAl(100)", "rev-vdW-DF2": -0.35, "r²SCAN+rVV10": -0.33, "optB88-vdW": -0.3, "RPBE": -0.66}, {"member": "RuAl(110)", "rev-vdW-DF2": -0.43, "r²SCAN+rVV10": -0.45, "optB88-vdW": -0.36, "RPBE": -0.74}, {"member": "γ-TiAl(110)", "rev-vdW-DF2": -0.61, "r²SCAN+rVV10": -0.65, "optB88-vdW": -0.51, "RPBE": -0.74}], "agreement": {"margin": 0.05, "all methods but RPBE": {"on_each_member's_sign": {"agree": 8, "disagree": 0}, "on_each_pair's_order": {"agree": 23, "disagree": 1, "too_close_to_tell": 4}}, "all methods": {"on_each_member's_sign": {"agree": 8, "disagree": 0}, "on_each_pair's_order": {"agree": 21, "disagree": 3, "too_close_to_tell": 4}}, "r²SCAN+rVV10 against rev-vdW-DF2": {"on_each_member's_sign": {"agree": 8, "disagree": 0}, "on_each_pair's_order": {"agree": 25, "disagree": 0, "too_close_to_tell": 3}, "mean_difference": -0.0163, "mean_absolute_difference_as_percent_of_the_mean_size": 8.2, "mean_absolute_difference_in_changes_between_members_as_percent_of_their_mean_size": 21.3}, "optB88-vdW against rev-vdW-DF2": {"on_each_member's_sign": {"agree": 8, "disagree": 0}, "on_each_pair's_order": {"agree": 25, "disagree": 0, "too_close_to_tell": 3}, "mean_difference": 0.0725, "mean_absolute_difference_as_percent_of_the_mean_size": 10.5, "mean_absolute_difference_in_changes_between_members_as_percent_of_their_mean_size": 12.9}, "RPBE against rev-vdW-DF2": {"on_each_member's_sign": {"agree": 8, "disagree": 0}, "on_each_pair's_order": {"agree": 23, "disagree": 2, "too_close_to_tell": 3}, "mean_difference": -0.261, "mean_absolute_difference_as_percent_of_the_mean_size": 37.9, "mean_absolute_difference_in_changes_between_members_as_percent_of_their_mean_size": 24.8}}}, {"quantity": "the barrier, as the rise from the reactants to the highest of them, the top and the products, in eV", "methods_and_checks": ["Plane-wave PAW DFT. rev-vdW-DF2 made the structures and vibrations, from starts that learned potentials proposed, and r²SCAN+rVV10, optB88-vdW and RPBE are single points on those structures. optB88-vdW is close kin to rev-vdW-DF2, so their agreement shows little, and RPBE has no dispersion, so it binds large fragments too weakly. A star marks what is adsorbed. Each fragment is alone in its cell on a clean face, where a film that grows is crowded and rough. Energies are electronic, with no zero-point energy unless they say so. Against 15 barriers of small molecules on Ru, Rh, Ir and NiAl, derived from measurements (three are those of functionals that match molecular beams, one of them RPBE), the mean absolute error was 0.41 eV (46% of the mean size) in rev-vdW-DF2, 0.50 (55%) in r²SCAN+rVV10, 0.35 (39%) in optB88-vdW and 0.16 (18%) in RPBE. On average rev-vdW-DF2 put the 7 from the gas 0.56 eV (77%) too low, the 5 splittings on the surface 0.29 eV (31%) too low and the 3 recombinations 0.28 eV (22%) too high. In rev-vdW-DF2, 29 differences between them of over 0.2 eV (0.87 on average) were 58% off, and 86% had the right sign. So rev-vdW-DF2 missed our pass mark (0.2 eV and 25%, with differences under 50% off and 85% right in sign). RPBE met it. Trends between faces are barely tested. No measured case had a halogen, a precursor or a large ligand, or was on Mo or a silicide. In all 26 whole reactions that were checked against tabulated enthalpies (of metal halides, carbonyls and RuO₄), all four methods put the way from the gaseous precursor to the film too far uphill, by a mean 1.6 to 1.9 eV a molecule (47% to 57% of the mean size). Their spread doesn't show this error, and how it's shared among the steps is unknown."], "members": [{"member": "Al₃Ta(110)", "rev-vdW-DF2": 0.28, "r²SCAN+rVV10": 0.28, "optB88-vdW": 0.32, "RPBE": 0.24}, {"member": "Al₃Ti(110)", "rev-vdW-DF2": 0.45, "r²SCAN+rVV10": 0.46, "optB88-vdW": 0.51, "RPBE": 0.39}, {"member": "D0₂₃-ZrAl₃(110)", "rev-vdW-DF2": 0.34, "r²SCAN+rVV10": 0.39, "optB88-vdW": 0.38, "RPBE": 0.31}, {"member": "IrAl(110)", "rev-vdW-DF2": 0.42, "r²SCAN+rVV10": 0.58, "optB88-vdW": 0.36, "RPBE": 0.26}, {"member": "RhAl(110)", "note": "The reactants are still whole on both sides of this saddle, so it only changes how they're bound.", "rev-vdW-DF2": 0.46, "r²SCAN+rVV10": 0.53, "optB88-vdW": 0.44, "RPBE": 0.42}, {"member": "RuAl(100)", "rev-vdW-DF2": 0.55, "r²SCAN+rVV10": 0.6, "optB88-vdW": 0.55, "RPBE": 0.51}, {"member": "RuAl(110)", "rev-vdW-DF2": 0.22, "r²SCAN+rVV10": 0.18, "optB88-vdW": 0.3, "RPBE": 0.19}, {"member": "γ-TiAl(110)", "rev-vdW-DF2": 0.56, "r²SCAN+rVV10": 0.58, "optB88-vdW": 0.6, "RPBE": 0.5}], "agreement": {"margin": 0.05, "all methods but RPBE": {"on_each_member's_sign": {"agree": 8, "disagree": 0}, "on_each_pair's_order": {"agree": 17, "disagree": 2, "too_close_to_tell": 9}}, "all methods": {"on_each_member's_sign": {"agree": 8, "disagree": 0}, "on_each_pair's_order": {"agree": 17, "disagree": 2, "too_close_to_tell": 9}}, "r²SCAN+rVV10 against rev-vdW-DF2": {"on_each_member's_sign": {"agree": 8, "disagree": 0}, "on_each_pair's_order": {"agree": 21, "disagree": 0, "too_close_to_tell": 7}, "mean_difference": 0.04, "mean_absolute_difference_as_percent_of_the_mean_size": 12.2, "mean_absolute_difference_in_changes_between_members_as_percent_of_their_mean_size": 46.1}, "optB88-vdW against rev-vdW-DF2": {"on_each_member's_sign": {"agree": 8, "disagree": 0}, "on_each_pair's_order": {"agree": 20, "disagree": 0, "too_close_to_tell": 8}, "mean_difference": 0.0225, "mean_absolute_difference_as_percent_of_the_mean_size": 10.4, "mean_absolute_difference_in_changes_between_members_as_percent_of_their_mean_size": 36.4}, "RPBE against rev-vdW-DF2": {"on_each_member's_sign": {"agree": 8, "disagree": 0}, "on_each_pair's_order": {"agree": 21, "disagree": 0, "too_close_to_tell": 7}, "mean_difference": -0.0575, "mean_absolute_difference_as_percent_of_the_mean_size": 14.0, "mean_absolute_difference_in_changes_between_members_as_percent_of_their_mean_size": 27.2}}}]}